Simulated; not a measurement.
{"formula": "Tl2TiBr2Cl4", "space_group": "C2/m", "property": "band gap", "method": {"name": "HSE06, without phonons or spin–orbit coupling, but for the values that name the coupling", "program": "dft", "known_error": "We have no test on such crystals, and in our tests on other compounds of early transition metals HSE06 was usually wider than the measured gap, mostly an edge of absorption, by 0.4 to 1.0 eV."}, "notes": ["The change that spin–orbit coupling makes to the gap is from HSE06 made self-consistent with it.", "In our tests on five halides of Tl or Pb, HSE06's gap with the coupling was 0.4 to 1.0 eV narrower than the measured one.", "Coordinates of k are in the reciprocal axes of the conventional cell."], "structure": {"cell": {"a": 12.292, "b": 6.902, "c": 6.906, "beta": 124.3}, "sites": [["Tl", "4i", 0.2498, 0, 0.7565], ["Ti", "2a", 0, 0, 0], ["Br", "4i", 0.2488, 0, 0.2613], ["Cl", "8j", 0.0054, 0.2387, 0.7669]], "relaxed_in": "r²SCAN+rVV10", "starting_structure": "a calculated one from the Alexandria database"}, "values": {"band_gap_eV": 2.62, "gap_type": "indirect", "valence_top_at": "zone-boundary point k = (0.5, 0.5, −0.5)", "conduction_bottom_at": "Γ", "least_direct_gap_eV": 2.84, "least_direct_gap_at": "zone-boundary point k = (0.5, 0.5, −0.5)", "band_gap_with_spin_orbit_eV": 2.57, "least_direct_gap_with_spin_orbit_eV": 2.81}, "ground_state": {"method": "r²SCAN+rVV10", "program": "dft", "energy_above_hull_meV_per_atom": 2, "band_gap_eV": 1.85, "band_gap_with_spin_orbit_eV": 1.83, "magnetic_order": "none"}, "run_times": {"this_property": ["HSE06 single point with band energies (9 atoms, 48 k-points, bands at 4 k-points): 15 s on 16 vCPUs (Intel Xeon).", "HSE06 single point (9 atoms, 16 k-points): 5 s on 16 vCPUs (AMD EPYC).", "HSE06+SOC single point (9 atoms, 16 k-points): 20 s on 16 vCPUs (Intel Xeon).", "Together these used 11 vCPU-minutes."]}}